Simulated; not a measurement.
{"material": "amorphous SiO₂/largely crystalline HfO₂ with an oxide layer of 50% Ba and 50% Ga", "family": "dipole layers between amorphous silica and largely crystalline hafnia", "design": {"dopant": "Ga", "codopant": "Ba", "share": 50}, "added_cations_1e14_per_cm2": {"Ba": 3.63, "Ga": 3.63}, "method": "Learned potentials made this structure. NEP89 quenched the two films, and PET-MAD relaxed them, and then, with every mass set to 25 u, melted the middle of the stack at 5000 K, held it at 3200 K for 4.5 ps, cooled it to 1400 K in 9 ps and then to 100 K, and relaxed it. r²SCAN at 500 eV (PAW, Γ point, dipole correction) then relaxed it for up to 12 steps, towards 0.12 eV/Å. Atoms tagged 0 stayed where the potentials put them, and those tagged 2 moved as one body. The undoped stacks' and crystalline oxides' values were calculated beforehand in the DFT code, with the same PAW files. A threshold shift is the vacuum step of a blank, which is the same stack with a layer of HfO₂, less this stack's.", "check_against_measurements": "This method missed its check: for six elements, differences between mean shifts were 0.32 V off, where 0.25 was allowed and predicting no change gives 0.44. That supports a large change's direction, and not its size. The other quantities are unchecked. No measured shift was compared for Ba. No measured shift was compared for Ga.", "limits": "There is no silicon channel, gate metal or fixed charge, and the layer was put at the interface by hand. The potentials have no explicit long-range electrostatics. PET-MAD's energies favour large dipoles more than r²SCAN's do, so it probably exaggerates differences between layers. The slab's free faces can set its gap. The melt's height is fixed by an assumed volume for each oxide, which the added thickness mostly repeats.", "note": "This is one small glass. Its step scatters from glass to glass by 0.6 to 1.2 V, depending on the layer, so only the mean of many is a prediction. A state's shares are as the DFT code divides it among the atoms, and another division would give other shares.", "zero_of_the_shifts": "The blank only adds HfO₂ to HfO₂, which should shift nothing, yet its vacuum step lies 0.26 ± 0.05 V from that of the stack with no layer, for an unknown cause. So the zero of these shifts is unsure by about that much, and those from the blank were mostly more negative than the measured ones.", "threshold_shift_of_all_cells_V": {"mean": -0.695, "standard_error": 0.082, "cells": 128, "mean_from_the_stack_with_no_layer": -0.43}, "r2SCAN": {"vacuum_step_hafnia_less_silica_eV": 0.457, "slab_gap_eV": 3.938, "highest_filled_state_shares": {"Si": 0.04, "O": 0.95, "Hf": 0.0, "Ga": 0.0, "Ba": 0.01}, "lowest_empty_state_shares": {"Si": 0.04, "O": 0.57, "Hf": 0.26, "Ga": 0.08, "Ba": 0.05}, "threshold_shift_V": -0.854, "largest_force_left_eV_per_angstrom": 0.095, "dopants": {"Ba": {"effective_coordination_number": 6.92, "oxygen_bond_angstrom": 2.781, "share_of_its_oxygens_on_Si": 0.56, "share_of_its_oxygens_on_Hf": 0.63}, "Ga": {"effective_coordination_number": 4.41, "oxygen_bond_angstrom": 1.886, "share_of_its_oxygens_on_Si": 0.53, "share_of_its_oxygens_on_Hf": 0.47}}, "Si_O_Si_bridges": 40, "oxygens_on_one_Si": 16, "O_O_bonds": 0}, "structure_from_the_learned_potentials": {"cell_angstrom": [10.5, 10.5, 30.0], "elements": "Si O O Si Si Si Si O O Si Si O Si O O O O O O Si O O Si O O O O Si O Si O Si O O O O O O Si O O O Si O Si O Si Si O Si O Si Si O O Si O O O O O O O Si O Si O O O O O O O O O O Hf O O O O O O Hf Hf O Hf Hf Hf Hf O Hf O O Hf Hf Hf O O O O O O Hf Hf O O O O O O O Hf O O Hf O O O O O Hf O Hf O O O O O O O Hf O Hf O Hf Hf O O O Hf O Hf Hf O Ga Ba O O O Ga O O Ba Ga Ga Ba O O Ba O O", "tags": "111001111100101010001101100110101000101010111000011100101001101101110101111211211211111112111211211121221121112122111221211122121221121121112211111111111111111111", "positions_angstrom": [[0.38, 3.289, 12.701], [3.927, 4.286, 10.836], [2.805, 10.218, 11.716], [3.596, 3.694, 6.577], [5.059, 10.08, 8.397], [8.093, 2.454, 11.775], [2.86, 7.099, 14.072], [0.246, 8.11, 10.685], [4.914, 4.506, 14.124], [1.718, 9.762, 12.785], [6.963, 6.134, 8.165], [6.933, 4.547, 8.455], [10.025, 9.475, 10.959], [4.485, 0.013, 5.187], [8.551, 9.121, 11.622], [4.47, 0.942, 7.701], [1.71, 2.375, 12.795], [0.477, 1.61, 7.844], [4.698, 9.013, 7.249], [1.615, 8.083, 7.036], [3.329, 6.167, 12.811], [10.231, 5.743, 9.318], [4.222, 6.594, 6.53], [8.748, 7.122, 14.307], [8.14, 3.652, 10.654], [10.227, 4.294, 7.186], [6.672, 10.283, 8.564], [3.94, 0.484, 10.902], [7.652, 4.798, 14.808], [5.058, 1.201, 6.184], [0.416, 4.276, 11.418], [3.952, 9.093, 5.786], [10.005, 10.497, 9.678], [4.401, 7.62, 5.25], [2.312, 8.982, 5.827], [0.42, 6.954, 6.964], [3.882, 7.81, 15.125], [8.428, 6.353, 7.462], [4.229, 3.184, 9.658], [5.656, 6.439, 7.273], [0.274, 10.189, 12.26], [4.059, 3.789, 8.125], [2.368, 1.685, 14.152], [3.43, 1.83, 10.134], [7.229, 3.26, 9.345], [4.502, 2.638, 5.733], [7.608, 0.792, 7.665], [0.862, 3.185, 7.661], [8.03, 2.126, 8.536], [6.115, 7.053, 11.037], [7.78, 1.131, 10.99], [0.951, 4.96, 10.051], [9.959, 5.845, 7.703], [2.048, 3.235, 6.561], [6.2, 8.408, 11.944], [10.395, 0.1, 8.098], [6.938, 6.986, 9.595], [1.39, 3.783, 9.088], [3.802, 5.15, 5.929], [4.411, 9.846, 9.823], [5.217, 0.731, 11.856], [8.996, 0.065, 7.236], [1.807, 6.306, 15.029], [3.486, 5.808, 11.231], [0.916, 9.347, 7.837], [7.93, 6.269, 15.466], [5.777, 2.74, 9.804], [4.577, 6.804, 10.607], [6.688, 1.162, 6.349], [2.076, 6.012, 10.467], [2.917, 7.122, 7.445], [6.901, 2.881, 12.852], [4.373, 4.96, 19.957], [4.157, 7.809, 18.566], [8.81, 10.157, 20.288], [6.675, 0.297, 24.813], [7.471, 8.812, 14.222], [6.996, 0.479, 18.108], [8.605, 6.073, 23.173], [9.005, 7.559, 20.987], [5.81, 4.993, 17.156], [9.869, 4.033, 22.432], [0.201, 4.206, 14.006], [0.007, 0.002, 19.1], [1.454, 4.405, 15.638], [6.478, 9.673, 15.823], [8.226, 9.703, 17.111], [8.442, 7.011, 18.841], [0.234, 2.369, 21.525], [5.202, 5.874, 23.683], [9.754, 5.597, 19.734], [5.43, 2.411, 21.916], [3.799, 2.453, 20.743], [3.515, 9.465, 23.641], [5.19, 6.835, 20.154], [10.262, 5.951, 21.812], [7.541, 7.652, 22.467], [3.699, 10.281, 20.773], [1.61, 2.342, 15.399], [0.85, 8.709, 20.236], [6.587, 4.875, 24.657], [1.246, 3.754, 20.141], [0.307, 7.574, 22.937], [5.435, 9.916, 23.623], [5.152, 8.3, 16.738], [6.443, 8.536, 20.709], [7.349, 2.74, 22.723], [6.056, 6.238, 21.927], [6.206, 2.011, 15.423], [4.383, 10.116, 17.15], [1.927, 2.536, 22.558], [5.103, 2.514, 17.694], [2.679, 0.608, 22.385], [6.0, 7.944, 23.793], [6.571, 7.237, 15.392], [6.897, 0.002, 20.105], [6.876, 5.85, 19.44], [6.32, 0.329, 22.006], [4.561, 4.16, 22.66], [8.052, 3.583, 18.156], [3.448, 6.605, 24.185], [2.931, 4.188, 21.318], [6.441, 2.162, 20.132], [2.779, 8.997, 19.674], [8.483, 9.331, 23.084], [9.827, 0.865, 22.528], [9.706, 0.603, 17.343], [8.839, 2.46, 24.762], [9.596, 8.628, 18.151], [1.775, 5.699, 22.15], [4.395, 1.351, 23.209], [9.886, 3.834, 18.826], [8.977, 9.55, 15.245], [8.117, 0.989, 23.643], [3.456, 7.586, 21.18], [10.142, 9.299, 21.881], [8.241, 4.116, 23.858], [9.849, 2.04, 19.655], [1.25, 0.769, 20.637], [3.149, 4.139, 16.549], [2.398, 7.732, 22.941], [1.393, 9.663, 22.689], [4.969, 3.78, 15.935], [6.219, 3.902, 18.819], [0.241, 4.001, 17.088], [5.66, 0.891, 16.854], [8.891, 2.453, 15.511], [7.005, 0.118, 13.459], [6.732, 5.865, 11.975], [1.941, 0.107, 14.173], [5.706, 1.476, 13.614], [6.944, 8.23, 17.985], [1.784, 10.031, 18.188], [9.424, 6.51, 11.918], [6.948, 10.139, 11.609], [6.475, 4.687, 13.332], [0.935, 8.845, 16.019], [3.961, 1.83, 14.205], [9.491, 2.432, 12.619], [2.71, 2.056, 18.397], [8.664, 6.275, 16.913], [1.895, 8.245, 13.346]]}, "structure_after_r2SCAN": {"cell_angstrom": [10.5, 10.5, 30.0], "elements": "Si O O Si Si Si Si O O Si Si O Si O O O O O O Si O O Si O O O O Si O Si O Si O O O O O O Si O O O Si O Si O Si Si O Si O Si Si O O Si O O O O O O O Si O Si O O O O O O O O O O Hf O O O O O O Hf Hf O Hf Hf Hf Hf O Hf O O Hf Hf Hf O O O O O O Hf Hf O O O O O O O Hf O O Hf O O O O O Hf O Hf O O O O O O O Hf O Hf O Hf Hf O O O Hf O Hf Hf O Ga Ba O O O Ga O O Ba Ga Ga Ba O O Ba O O", "tags": "111001111100101010001101100110101000101010111000011100101001101101110101111211211211111112111211211121221121112122111221211122121221121121112211111111111111111111", "positions_angstrom": [[0.301, 3.278, 12.642], [3.864, 4.237, 10.857], [2.703, 10.195, 11.631], [3.596, 3.694, 6.577], [5.059, 10.08, 8.397], [8.02, 2.457, 11.774], [2.65, 7.086, 14.072], [0.254, 8.174, 10.739], [4.925, 4.554, 14.037], [1.645, 9.787, 12.748], [6.963, 6.134, 8.165], [6.933, 4.547, 8.455], [9.969, 9.514, 10.976], [4.485, 0.013, 5.187], [8.505, 9.152, 11.634], [4.47, 0.942, 7.701], [1.64, 2.385, 12.758], [0.477, 1.61, 7.844], [4.698, 9.013, 7.249], [1.615, 8.083, 7.036], [3.103, 6.093, 12.845], [10.217, 5.773, 9.314], [4.222, 6.594, 6.53], [8.735, 7.273, 14.469], [8.088, 3.649, 10.655], [10.227, 4.294, 7.186], [6.672, 10.283, 8.564], [3.862, 0.491, 10.878], [7.699, 4.894, 14.79], [5.058, 1.201, 6.184], [0.345, 4.266, 11.366], [3.952, 9.093, 5.786], [9.98, 10.508, 9.671], [4.401, 7.62, 5.25], [2.312, 8.982, 5.827], [0.42, 6.954, 6.964], [3.705, 7.746, 15.101], [8.428, 6.353, 7.462], [4.19, 3.172, 9.655], [5.656, 6.439, 7.273], [0.194, 10.264, 12.276], [4.059, 3.789, 8.125], [2.247, 1.731, 14.152], [3.367, 1.816, 10.068], [7.203, 3.253, 9.34], [4.502, 2.638, 5.733], [7.608, 0.792, 7.665], [0.862, 3.185, 7.661], [8.03, 2.126, 8.536], [6.146, 7.066, 11.058], [7.674, 1.147, 10.976], [0.92, 4.967, 10.031], [9.959, 5.845, 7.703], [2.048, 3.235, 6.561], [6.121, 8.465, 11.9], [10.395, 0.1, 8.098], [6.886, 6.997, 9.576], [1.39, 3.783, 9.088], [3.802, 5.15, 5.929], [4.412, 9.86, 9.824], [5.077, 0.801, 11.885], [8.996, 0.065, 7.236], [1.516, 6.372, 15.003], [3.43, 5.754, 11.282], [0.916, 9.347, 7.837], [7.838, 6.35, 15.524], [5.743, 2.736, 9.787], [4.595, 6.714, 10.75], [6.688, 1.162, 6.349], [2.062, 6.002, 10.448], [2.917, 7.122, 7.445], [6.874, 2.915, 12.876], [3.942, 5.056, 19.933], [3.855, 7.893, 18.534], [8.46, 10.251, 20.274], [6.29, 0.396, 24.806], [7.334, 8.868, 14.242], [6.621, 0.491, 18.115], [8.22, 6.173, 23.165], [8.635, 7.651, 20.985], [5.569, 5.011, 17.052], [9.484, 4.132, 22.424], [0.089, 4.246, 13.904], [-0.313, 0.104, 19.118], [1.194, 4.451, 15.615], [6.244, 9.693, 15.775], [7.94, 9.796, 17.123], [8.112, 7.12, 18.897], [-0.163, 2.475, 21.532], [4.817, 5.973, 23.675], [9.389, 5.661, 19.754], [5.042, 2.518, 21.912], [3.411, 2.535, 20.751], [3.13, 9.564, 23.633], [4.815, 6.871, 20.145], [9.876, 6.042, 21.821], [7.156, 7.751, 22.459], [3.325, 10.368, 20.733], [1.389, 2.365, 15.35], [0.5, 8.817, 20.235], [6.202, 4.974, 24.649], [0.891, 3.846, 20.112], [-0.078, 7.674, 22.929], [5.05, 10.015, 23.615], [4.916, 8.32, 16.71], [6.104, 8.618, 20.658], [6.964, 2.839, 22.716], [5.677, 6.333, 21.913], [6.064, 2.034, 15.411], [4.095, 10.129, 16.993], [1.542, 2.636, 22.55], [4.794, 2.552, 17.606], [2.294, 0.708, 22.378], [5.615, 8.043, 23.785], [6.457, 7.263, 15.358], [6.546, 0.092, 20.117], [6.514, 5.902, 19.414], [5.935, 0.428, 21.998], [4.176, 4.26, 22.652], [7.76, 3.622, 18.107], [3.063, 6.704, 24.177], [2.538, 4.28, 21.324], [6.063, 2.281, 20.11], [2.444, 9.052, 19.661], [8.098, 9.43, 23.077], [9.442, 0.964, 22.52], [9.368, 0.725, 17.383], [8.454, 2.56, 24.755], [9.285, 8.719, 18.157], [1.39, 5.799, 22.143], [4.01, 1.45, 23.202], [9.588, 3.931, 18.8], [8.763, 9.733, 15.276], [7.732, 1.088, 23.636], [3.096, 7.675, 21.175], [9.764, 9.397, 21.891], [7.856, 4.215, 23.85], [9.488, 2.157, 19.661], [0.883, 0.885, 20.647], [2.924, 4.237, 16.407], [2.013, 7.832, 22.933], [1.008, 9.763, 22.681], [4.742, 3.79, 15.832], [5.955, 3.963, 18.742], [0.011, 4.009, 17.075], [5.36, 0.93, 16.797], [8.717, 2.436, 15.462], [6.879, 0.167, 13.447], [6.888, 5.978, 12.032], [1.941, 0.125, 14.131], [5.583, 1.542, 13.604], [6.658, 8.257, 17.932], [1.467, 10.132, 18.19], [9.642, 6.582, 12.192], [6.886, 10.159, 11.619], [6.524, 4.759, 13.344], [0.676, 8.932, 16.007], [3.832, 1.975, 14.264], [9.438, 2.393, 12.574], [2.418, 2.153, 18.412], [8.469, 6.303, 17.012], [1.757, 8.263, 13.308]]}, "run_times": ["melt and quench of 2 cells with the learned potential PET-MAD, 64 runs (162 atoms): 2,363 to 5,085 s each on 4 vCPUs (AMD EPYC, Intel Xeon).", "r²SCAN relaxation, 128 runs (162 atoms): 105 to 721 s each on 16 vCPUs (AMD EPYC, Intel Xeon).", "HSE06 single point, 4 runs (162 atoms): 420 to 1,134 s each on 16 vCPUs (AMD EPYC, Intel Xeon)."]}